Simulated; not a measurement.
{"material": "amorphous ZrSiO₄", "defect": "interstitial Cl", "method": "These results are calculated by density functional theory, in the hybrid HSE06 unless a key names another functional. The film is modelled by 6 periodic cells, with no surface, which were chosen from 8 for a low energy, a wide gap and few dangling bonds. First the learned potential PET-MAD-S 1.6 quenched them from the melt at about 70 K/ps, with springs to keep hot anions from pairing. r²SCAN then aged each by keeping whichever of over 100 local disturbances lowered it, and r²SCAN+rVV10 relaxed it to zero stress. Plain r²SCAN then relaxed its atoms once more. Each site is a random hollow of a cell. The film only relaxes about the defect, and isn't melted or annealed with it, so an impurity that was there during growth may be bonded otherwise. The search can move the defect by a bond or more, and to another place at each charge. Our plane-wave PAW DFT code relaxed each charge at fixed volume and spin, first in r²SCAN (500 eV) from distorted starts and from the neighbouring charges' structures, and then in HSE06 (450 eV) from the best of those, at Γ. Spin–orbit coupling and zero-point motion are left out. Charged cells have Kumagai and Oba's correction, and vertical levels that of Gake et al., both in our own code, with the film's dielectric constants from perturbation theory in r²SCAN, at Γ in one to three of its cells.", "known_error": "In our tests, mostly on vacancies, H and main-group guests in oxides and nitrides, a site's thermodynamic level in HSE06 moved by 0.05 eV in VASP at the same structures (root mean square), by 0.2 in a cell four times as large, and by 0.2 with 60% more starts, which moved a mean of six sites by 0.1. Most hardly moved, and a few by 1 eV or more. Those starts moved HSE06's vertical levels by 0.4 eV, and formation energies in both HSE06 and r²SCAN by 0.2, apart from two sites in Si₃N₄. Where we compared them, HSE06's gaps of such cells lay from about 1.5 eV under measured ones (SiO₂ and AlN) to about 1 over (Nb₂O₅), so whether a level near an edge is in a real film's gap isn't settled.", "check_against_measurements": "In HSE06, eleven vertical levels in amorphous oxides were 0.9 eV from measured absorption, photoemission and detrapping energies (root mean square), which misses our bar of 0.6, though an absorption also has the attraction that these leave out. The error in a change was 1.2 eV, against 2.1 for predicting none. HSE06's thermodynamic levels in two silicate glasses failed against redox potentials in melts: under 80% of pairs were in order, and changes were worse than predicting none. A melt compensates each charge and these cells don't, and the errors follow the defect's charge, by about 1 eV for each unit.", "definitions": "A level is the Fermi level at which two relaxed charges are equal in energy, whatever barrier lies between them. A vertical level keeps the atoms of its first charge, and has no attraction between electron and hole. Each method's edges are its own highest filled and lowest empty levels of the same cell with nothing added. They can be tail states, and they and the film's own traps can lie on the miscoordinated atoms that a fast quench leaves. U is the level at which a charge gains an electron less that at which it loses one. It is given only at sites where every carrier is on or beside the defect, so its mean needn't be the difference of the mean levels. A carrier counts as spread if under about half of it lies in a sphere of 15 atoms' volume. So small a cell can't hold a shallow, hydrogen-like state. A state with no unpaired electron is spin-restricted. Each method has its own state of each charge, which is the lowest that it found, except that one with a spread carrier has to be 0.7 eV lower to count, and one with a carrier trapped elsewhere 0.5 eV. Charges that weren't tried can be lower, as the film itself can trap further carriers. A bond is any contact within 0.45 Å of the covalent radii's sum that no third atom bridges at over 80°. Formation energies have the Fermi level at the method's own valence edge, and exchange atoms with Cl₂ molecules. They leave out what the glass itself gained, where undoing the defect shows a gain. An atom's spin or share is that in its Voronoi cell.", "charges_tried": ["+1", "0", "−1"], "site": "1 of 6", "place_angstrom": [10.69, 3.46, 8.12], "the_host_cells_atoms_by_number_of_bonds_in_r2scan": {"O": {"2": 33, "3": 36, "4": 3}, "Si": {"4": 18}, "Zr": {"5": 2, "6": 8, "7": 8}}, "structure_before_relaxing_made_from_the_r2scan_host": {"lattice_angstrom": [[11.084, 0.265, -0.068], [0.266, 10.973, -0.042], [-0.077, -0.032, 11.637]], "positions_angstrom": {"O1": [9.82, 7.13, 3.69], "O2": [6.81, 10.39, -0.11], "O3": [0.65, 6.3, 7.88], "O4": [3.04, 5.74, 3.39], "O5": [5.1, 5.88, 1.93], "O6": [3.77, 9.4, 2.96], "O7": [9.84, 10.8, 1.28], "O8": [6.15, 8.23, 4.03], "O9": [10.54, 1.87, 10.4], "O10": [9.14, 4.56, 3.2], "O11": [3.61, 0.54, 6.44], "O12": [2.41, 5.33, 5.92], "O13": [9.44, 2.36, 5.81], "O14": [3.63, 9.75, 8.67], "O15": [0.62, 1.64, 1.38], "O16": [1.26, 1.11, 7.42], "O17": [5.19, 9.36, 6.3], "O18": [3.4, 1.99, 8.78], "O19": [8.19, 1.02, 10.53], "O20": [6.31, 7.93, 1.06], "O21": [9.7, 0.48, 8.25], "O22": [0.41, 2.14, 4.1], "O23": [9.75, 4.09, 0.67], "O24": [5.47, 8.5, 10.26], "O25": [9.22, 1.44, 3.34], "O26": [6.6, 11.03, 8.93], "O27": [5.15, 2.72, 3.49], "O28": [2.81, 7.47, 1.52], "O29": [5.91, 5.91, 10.99], "O30": [4.7, 3.52, 0.77], "O31": [2.58, 11.62, 3.25], "O32": [2.23, 10.15, 1.15], "O33": [3.21, 5.61, 11.14], "O34": [-0.2, 10.83, 5.17], "O35": [10.44, 7.26, 10.0], "O36": [5.66, 1.77, 10.92], "O37": [8.77, 8.61, 8.5], "O38": [7.02, 0.33, 2.56], "O39": [8.23, 7.01, 6.43], "O40": [6.8, 1.05, 5.56], "O41": [7.72, 5.67, 1.35], "O42": [0.64, 8.27, 0.5], "O43": [2.64, 7.86, 10.18], "O44": [11.5, 5.07, 9.98], "O45": [0.98, 8.96, 3.02], "O46": [5.12, 11.03, 4.19], "O47": [3.79, 7.74, 5.06], "O48": [10.28, 8.83, 6.35], "O49": [7.5, 3.05, 1.66], "O50": [4.28, 0.6, 1.42], "O51": [0.59, 4.91, 3.74], "O52": [8.47, 2.7, 8.61], "O53": [1.67, 10.47, 10.31], "O54": [1.19, 5.09, 0.95], "O55": [7.66, 9.38, 6.22], "O56": [7.71, 4.5, 6.45], "O57": [4.53, 4.56, 9.02], "O58": [5.95, 7.52, 7.99], "O59": [5.62, 3.04, 6.74], "O60": [8.12, 8.2, 10.94], "O61": [3.11, 2.89, 6.31], "O62": [2.38, 3.17, 2.58], "O63": [5.27, 5.6, 5.72], "O64": [3.52, 6.6, 7.83], "O65": [8.94, 9.84, 3.62], "O66": [9.41, 5.48, 8.22], "O67": [10.05, 5.34, 5.6], "O68": [1.21, 8.91, 8.28], "O69": [1.12, 7.1, 4.92], "O70": [1.86, 9.39, 5.95], "O71": [2.33, 3.05, 11.3], "O72": [10.15, 9.88, 10.37], "Si73": [9.38, 8.56, 10.0], "Si74": [1.81, 5.68, 4.46], "Si75": [3.42, 10.78, 2.12], "Si76": [9.24, 1.53, 9.41], "Si77": [8.89, 5.51, 6.68], "Si78": [2.78, 1.64, 7.34], "Si79": [8.79, 8.51, 6.91], "Si80": [10.12, 5.56, 3.99], "Si81": [6.32, 6.26, 0.89], "Si82": [6.64, 0.58, 10.47], "Si83": [10.74, 6.03, 8.91], "Si84": [1.71, 8.65, 1.64], "Si85": [10.19, 1.62, 4.61], "Si86": [8.52, 4.29, 1.71], "Si87": [2.29, 9.29, 9.44], "Si88": [1.38, 1.95, 2.82], "Si89": [8.92, 11.12, 2.53], "Si90": [6.65, 8.75, 11.36], "Zr91": [0.4, 3.31, -0.05], "Zr92": [5.95, 7.39, 5.97], "Zr93": [6.93, 10.21, 4.43], "Zr94": [1.34, 6.52, 11.27], "Zr95": [3.6, 9.84, 5.12], "Zr96": [5.77, 2.05, 1.76], "Zr97": [4.45, 6.58, 9.76], "Zr98": [10.69, 8.82, 4.27], "Zr99": [4.88, 1.88, 5.24], "Zr100": [4.35, 7.42, 3.09], "Zr101": [1.96, 7.36, 6.81], "Zr102": [3.2, 4.63, 1.51], "Zr103": [4.08, 3.05, 10.37], "Zr104": [0.37, 10.51, 7.14], "Zr105": [11.0, 0.06, 11.61], "Zr106": [4.13, 4.61, 6.97], "Zr107": [7.69, 2.56, 6.78], "Zr108": [5.52, 9.49, 8.31], "Cl109": [10.69, 3.46, 8.12]}}, "gap_in_hse06_ev": 5.65, "gap_in_r2scan_ev": 4.43, "levels": [{"charges": "+1/0", "above_valence_edge_in_hse06_ev": 2.19, "below_conduction_edge_in_hse06_ev": 3.47, "above_valence_edge_in_r2scan_ev": 1.22}, {"charges": "0/−1", "above_valence_edge_in_hse06_ev": 1.5, "below_conduction_edge_in_hse06_ev": 4.15, "above_valence_edge_in_r2scan_ev": 0.66}, {"charges": "+1/−1", "above_valence_edge_in_hse06_ev": 1.85, "below_conduction_edge_in_hse06_ev": 3.81, "above_valence_edge_in_r2scan_ev": 0.94}], "vertical_levels": [{"from_charge": "+1", "to_charge": "0", "above_valence_edge_in_hse06_ev": 5.57, "below_conduction_edge_in_hse06_ev": 0.08}, {"from_charge": "0", "to_charge": "−1", "above_valence_edge_in_hse06_ev": 3.73, "below_conduction_edge_in_hse06_ev": 1.93}], "u_by_charge_in_hse06_ev": {"0": -0.68}, "gained_by_the_glass_itself_in_r2scan_ev": 0.02, "states_in_hse06": [{"charge": "+1", "unpaired_electrons": 0, "carriers": "on or beside the defect", "lowest_of_the_charges_tried_at_fermi_levels": "below 1.85 eV", "formation_energy_in_hse06_ev": -0.65, "formation_energy_in_r2scan_ev": -0.08, "correction_included_in_hse06_ev": 0.29, "bonds_of_the_added_Cl": "O at 1.69 Å", "new_bonds_between_anions": ["O61–Cl109 at 1.69 Å"], "other_minima": [{"uncorrected_energy_over_this_in_hse06_ev": 0.22, "unpaired_electrons": 0}], "unpaired_electrons_tried_in_either_method": [0, 2], "starts": {"HSE06": 2, "r²SCAN": 24}, "largest_force_ev_per_angstrom": 0.019, "relaxed_positions_of_atoms_that_moved_over_0.15_angstrom": {"O11": [3.51, 0.83, 6.22], "O16": [1.37, 0.76, 7.72], "O17": [5.0, 9.43, 6.41], "O18": [3.69, 1.64, 8.9], "O59": [5.4, 3.04, 6.62], "O61": [2.54, 2.99, 7.03], "Si78": [2.82, 1.4, 7.59], "Zr92": [5.84, 7.51, 6.0], "Zr99": [5.06, 1.81, 5.07], "Cl109": [12.66, 3.98, 8.14]}}, {"charge": "0", "unpaired_electrons": 1, "carriers": "on or beside the defect", "formation_energy_in_hse06_ev": 1.53, "formation_energy_in_r2scan_ev": 1.14, "bonds_of_the_added_Cl": "none", "atoms_with_most_spin": [{"atom": "Cl109", "spin": 0.66}, {"atom": "O16", "spin": 0.26, "from_the_added_atom_angstrom": 2.3, "bonds": "Si at 1.63, Zr at 2.01 Å"}], "other_minima": [{"uncorrected_energy_over_this_in_hse06_ev": 0.06, "unpaired_electrons": 1}], "unpaired_electrons_tried_in_either_method": [1], "starts": {"HSE06": 2, "r²SCAN": 27}, "largest_force_ev_per_angstrom": 0.028, "relaxed_positions_of_atoms_that_moved_over_0.15_angstrom": {"O44": [11.46, 5.2, 10.08], "Cl109": [11.71, 3.41, 7.92]}}, {"charge": "−1", "unpaired_electrons": 0, "lowest_of_the_charges_tried_at_fermi_levels": "above 1.85 eV", "formation_energy_in_hse06_ev": 3.04, "formation_energy_in_r2scan_ev": 1.8, "correction_included_in_hse06_ev": -0.01, "bonds_of_the_added_Cl": "Si at 2.01 Å", "other_minima": [{"uncorrected_energy_over_this_in_hse06_ev": 0.27, "unpaired_electrons": 0}], "unpaired_electrons_tried_in_either_method": [0], "starts": {"HSE06": 3, "r²SCAN": 16}, "largest_force_ev_per_angstrom": 0.018, "relaxed_positions_of_atoms_that_moved_over_0.15_angstrom": {"O3": [1.07, 6.18, 8.36], "O8": [6.06, 8.19, 4.27], "O11": [3.76, 0.52, 6.48], "O14": [3.75, 9.92, 8.87], "O15": [0.54, 1.46, 1.34], "O16": [1.43, 0.9, 7.34], "O17": [4.91, 9.17, 6.57], "O18": [3.43, 2.43, 8.49], "O23": [9.75, 4.02, 0.8], "O26": [6.52, 11.19, 8.91], "O27": [5.04, 2.63, 3.41], "O28": [3.01, 7.4, 1.58], "O30": [4.46, 3.55, 0.82], "O31": [2.65, 11.75, 3.15], "O33": [3.24, 5.42, 10.93], "O36": [5.57, 1.91, 10.93], "O37": [8.65, 8.69, 8.56], "O39": [8.06, 7.12, 6.45], "O42": [0.83, 8.18, 0.35], "O43": [2.74, 7.81, 10.07], "O44": [11.21, 4.88, 10.05], "O45": [1.0, 8.73, 2.92], "O46": [5.16, 10.9, 4.3], "O47": [3.66, 7.67, 5.13], "O49": [7.37, 3.14, 1.67], "O50": [4.36, 0.48, 1.47], "O54": [1.2, 5.27, 0.7], "O55": [7.52, 9.54, 6.37], "O57": [4.69, 4.68, 8.93], "O58": [6.01, 7.5, 8.19], "O61": [3.13, 2.79, 6.01], "O62": [1.99, 3.29, 2.12], "O63": [5.19, 5.46, 5.7], "O64": [3.75, 6.67, 7.61], "O66": [9.54, 5.72, 8.08], "O67": [9.92, 5.51, 5.54], "O68": [1.4, 8.91, 8.19], "O69": [1.04, 7.02, 5.05], "O70": [1.75, 9.32, 5.8], "O71": [2.19, 2.87, 10.96], "Si77": [8.8, 5.66, 6.65], "Si79": [8.66, 8.59, 6.97], "Si82": [6.57, 0.73, 10.45], "Si83": [11.03, 5.29, 8.51], "Si84": [1.81, 8.5, 1.56], "Zr91": [0.46, 3.31, 0.11], "Zr92": [5.65, 7.26, 6.21], "Zr94": [1.11, 6.52, 10.77], "Zr102": [3.1, 4.93, 1.42], "Zr103": [3.96, 3.29, 10.37], "Zr106": [4.11, 4.42, 6.97], "Zr108": [5.6, 9.51, 8.43], "Cl109": [11.49, 3.67, 7.41]}}]}